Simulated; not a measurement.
{"film": "MoSi2", "face": "tetragonal MoSi₂(112)", "precursor": "MoI4", "co_reactants": ["SiCl4", "H2"], "about": "A calculated cycle of thermal atomic layer deposition (ALD), in growth on one face of the film itself, so it says nothing of nucleation on another material. Its values are calculated, and use a measurement only where they say so. The precursor and the process may never have been tried, and volatility wasn't calculated. * marks an adsorbed species, (g) a gas and (s) a solid. Formulas show which atoms are joined, and no multiple bonds.", "caveat": "In rev-vdW-DF2's tests of this slab with Cl, CO and an adatom, a finer k-mesh than the energies' moved an energy of adsorption by up to 0.02 eV (1.8%), a wider cell (where the site was the same) by 0.03 eV (2.3%), and more held layers by 0.09 eV (7.4%), where the percentages are of those energies' mean size. Its outer atoms shift off their symmetric places, in patterns that lie within 0.02 eV a cell of one another. The film is taken to be this form of the crystal, though it may grow in another, or be amorphous.", "series": ["Thermal ALD on tetragonal MoSi₂(112) with SiCl4 and then H2, in which the metal's precursor changes", "Thermal ALD on tetragonal MoSi₂(112) from MoI4, in which the co-reactant changes", "Thermal ALD from MoI4 and SiCl4 and then H2, in which the film or its face changes"], "conditions": "MoI4 at 10 Pa for 2 s, then SiCl4 at 100 Pa for 10 s, then H2 at 100 Pa for 10 s, each followed by 5 s in vacuum.", "method": {"slab": "The slab was cut from the crystal at rev-vdW-DF2's lattice (a = 3.215, c = 7.867 Å), and is 8.3 Å thick, with its lowest 57% of atoms held and Si outermost. In rev-vdW-DF2 it had the lowest surface energy of 19 endings of 9 low-index faces that aren't polar, each in its smallest cell, at chemical potentials midway between those of the film's equilibria with its two neighbouring solids.", "dft": "Plane-wave PAW DFT in our DFT code. Each adsorbed fragment and each step was calculated alone on a slab about 11 to 14 Å wide. Learned potentials proposed poses and paths, and rev-vdW-DF2 gave the structures and the adsorbates' harmonic vibrations. r²SCAN+rVV10, optB88-vdW and RPBE are single points on those. optB88-vdW is close kin to rev-vdW-DF2, so their agreement shows little. RPBE has no dispersion, and can leave a molecule unbound on those structures, which acts as a false barrier to its landing, so its kinetics means little for bulky precursors.", "network": "The steps were listed by rule: the loss of each ligand, the scissions of small fragments, chosen transfers of H and of ligands, and the ways to volatile products. A step outside that list may be faster. A metal complex or silane that any of our cycles doses is taken only in the pose in which it lands, even where a step makes it on the face. Some have a form that is lower by 0.2 to about 2 eV, so such a step can be far too slow.", "rates": "Harmonic transition-state theory, on the adsorbates' own modes less a saddle's lowest, with those under 50 cm⁻¹ raised to that, and ideal gases with their full entropy. There's no tunnelling, and equivalent paths count once. Diffusion and a molecule's landing in its adsorbed state are assumed to have no barrier. An atom joins or leaves a solid, with no barrier, as a bare adatom. On a flat face a lone one usually lies well above the solid, so the last ligand may leave more easily at a real step or island. A metal atom can also do so with one of the face's O, as at a kink, and in a further run with one halogen. Either can give etching, which may or may not be real. Where DFT's layers of a compound film's own elements, or of Al or Zn, gather into islands, atoms also pass straight between those and the solids, which can speed etching as well as growth, though a step's values are a lone adatom's. Other atoms first have to leave theirs.", "simulation": "Our own mean-field rate equations, with 15 sites a nm² and nothing fitted to measurements, ran from the clean face for up to 100 cycles. Residues can go on building up for thousands, so even a growth that isn't marked as still changing may later fall, or stop. By-products never return, one with a metal, Si or B but no C or H leaves no faster than its vapour pressure in that functional allows (where it isn't also a reactant, and the calculated solids and 100 Pa of O2 can make it up; RPBE's is often many powers of ten above the others', and can give false etching), and the face keeps its structure. In a cycle, residues stay on top and block the face, and a solid that their chemical potentials favour is only noted. The precursor was also run by itself, on the steps that all its cycles on this face share, and once more with its metal's carbides, nitrides, oxides and phosphides free to grow and one atomic layer of the film within reach. Any carbon of its own can also become graphite, with no barrier, in a third such run, and in no other. In those three its own O, and its N except on a nitride, are crowded as its other fragments are. No other solid has a surface of its own, so the model can miss the growth of an oxide that ends a real window. The cycles ended sooner only where they repeated exactly, or were very slow to integrate. Any others are marked as still changing if their deposit varied by over 5% plus 0.005 atoms a nm² in the last 30, unless they swing. A swing's mean can depend on the time steps. The metal and each calculated compound of the film's two elements can grow, with no barrier to nucleation or to mixing, though a bare metal atom reaches a compound only through its pure solid, and one atomic layer of the earlier film can react in each cycle, or in the whole of a reactant's run by itself. Many windows rest on that depth. Si or B that nothing takes up stays adsorbed, so its dose limits itself by assumption. Bare foreign adatoms that are under 1e-20 a site name no solid, unless the face also holds islands of them, or bare carbon chains.", "crowding": "A fragment's binding weakens as in DFT's layers of it, or of one with the same two or more atoms other than H, and steeply beyond the densest, which a small cell can make too sharp for a large ligand. Any other, and NH3, is raised by the layer's spreading pressure times its van der Waals footprint, and if it's volatile by at most its binding. Any attraction in DFT's layers is left out, unless single atoms gather into islands. A gas with a calculated vapour pressure counts as volatile above 1e-4 Pa, a sharp switch that can itself start or stop the growth. Only this cycle's own layers lend their curves, so another cycle on this face may crowd the same fragment differently. A molecule that may lie on top of the layer takes almost no room, so one that evaporates slowly can pile up past a layer. A metal complex's saddle is raised as its reactants are, and any other by the mean of its two sides. There are no hydrogen bonds between unlike species, so NH3 and H2O are hindered too much. In 5678 of our rev-vdW-DF2 calculations of a fragment or a saddle in a layer of another, made after this rule was chosen, the mean rise was 0.52 eV, and 0.80 eV by this rule, whose mean error was 0.50 eV (77% of the rises' mean size). 40% of those layers were of O, CO, Cl or F, and 75% on pure metals. A full layer can jam, since a step's products need their whole size in it, which can give a false lack of growth. Growth can be very sensitive to those sizes: making one residue 7% smaller cut one cycle's a hundredfold, and giving fragments that differ only in H their own sizes, in place of one, moved some onsets by over 200 K, in several functionals alike. The model also assumes that H crowds only H, that bare metal atoms crowd only each other, that a co-reactant's own O, N, halogen, Si, B, Al or Zn species crowd only each other (but for O beside a halide or oxide precursor), and that all the rest crowd each other. In DFT's layers those groups do crowd each other. The assumption stands in for a real layer's defects and for reactions on top of it, so the groups' amounts can add up to more than a real face holds. One further run has a single group."}, "checks_against_measurements": ["This model missed our pass mark against published processes (70% of each outcome right, and temperatures within 50 K, better than guessing their median and 75% in order). So did an earlier version, whose cases guided its changes. It ran at its own doses, on flat faces, and is fitted to no case, but wasn't built blind to any. Growth counted, self-limited or not, at any temperature that the paper tried, unless one foreign solid stayed favoured. The figures are rev-vdW-DF2's. Its new cases are too few for a pass. Of 6 processes that grew the metal, it grew it in 3, but all of those are just old cases with one more dose. In 6 that grew an oxide or a nitride, it grew no metal, but nothing else either. For 7 precursors, its temperatures of decomposition were a mean 219 K from the published ones (42% of the absolute temperature; +162 K with its sign), or 120 K (23%; +40 K) if their carbon can become graphite, against 85 K for guessing their median. Many of the published ones are only upper bounds, and one is disputed. On the old cases, which are no test of the changes, it grew the metal in 19 of the 24 that did (RPBE in 4, and rev-vdW-DF2 in 2 if every adsorbate crowds every other), and wrongly in 3 of the 11 that didn't. It was off by 78 K (16%; +58 K) in 18 lowest reported temperatures of growth, against 47 K for guessing, and by 267 K (50%; +255 K) in 8 of decomposition, or 126 K (24%; +37 K) with graphite, against 86 K. Temperatures outside 50 to 650 °C count as those ends, and without graphite 9 of the 15 precursors didn't decompose below 650 °C. Most of the processes that grew the metal burn the ligands of Ru, Rh or Ir, and none confirms the model's growth from a chloride, or of a silicide or an aluminide.", "Against the tabulated enthalpies of 26 whole reactions of 12 precursors (halides, carbonyls and RuO₄), for each molecule of precursor, the mean absolute error was 1.57 eV (47% of the mean size) in rev-vdW-DF2, 1.59 (47%) in r²SCAN+rVV10, 1.94 (57%) in optB88-vdW and 1.76 (52%) in RPBE. Every one was too far uphill in every method, so the methods' spread doesn't show this error. VASP repeated three of them in all but RPBE, and was a further 0.05 to 0.36 eV uphill (2% to 13% of the error). In rev-vdW-DF2, 93 differences between them of over 0.3 eV (5.1 on average) were 15% off, and 95% had the right sign. So rev-vdW-DF2 missed our pass mark (0.5 eV and 15%). For 3 that burn two precursors' ligands, the mean absolute error was 5.53 eV (8.9% of the mean size) in rev-vdW-DF2, 4.46 (7.1%) in r²SCAN+rVV10, 5.67 (9.1%) in optB88-vdW and 4.88 (7.8%) in RPBE. So rev-vdW-DF2 missed our pass mark (the same).", "Against 15 barriers of small molecules on Ru, Rh, Ir and NiAl, derived from measurements (three are those of functionals that match molecular beams, one of them RPBE), the mean absolute error was 0.41 eV (46% of the mean size) in rev-vdW-DF2, 0.50 (55%) in r²SCAN+rVV10, 0.35 (39%) in optB88-vdW and 0.16 (18%) in RPBE. On average rev-vdW-DF2 put the 7 from the gas 0.56 eV (77%) too low, the 5 splittings on the surface 0.29 eV (31%) too low and the 3 recombinations 0.28 eV (22%) too high. In rev-vdW-DF2, 29 differences between them of over 0.2 eV (0.87 on average) were 58% off, and 86% had the right sign. So rev-vdW-DF2 missed our pass mark (0.2 eV and 25%, with differences under 50% off and 85% right in sign). RPBE met it. Trends between faces are barely tested. No measured case had a halogen, a precursor or a large ligand, or was on Mo or a silicide.", "Against 9 binding energies of H, O and small molecules on Ru, Rh and Ir, derived from measurements, the mean absolute error was 0.33 eV (29% of the mean size) in rev-vdW-DF2, 0.49 (43%) in r²SCAN+rVV10, 0.33 (29%) in optB88-vdW and 0.29 (25%) in RPBE. In rev-vdW-DF2, all of them were too strong. RPBE's error is mostly that of NH₃ and two alkanes, which it binds too weakly or not at all. In rev-vdW-DF2, 7 differences between them of over 0.2 eV (0.61 on average) were 25% off, and 100% had the right sign. So rev-vdW-DF2 missed our pass mark (0.2 eV and 25%, with differences under 50% off and 85% right in sign). Trends between faces are barely tested. No measured case had a halogen, a precursor or a large ligand, or was on Mo or a compound."], "this_network": {"fragments": 48, "steps": {"with a saddle": 62, "with no saddle on their lowest proposed path": 3, "with an estimated top": 3, "dropped, since a fragment of theirs falls apart by itself": 1}, "layers": 8}, "how_steps_are_given": "Each functional's list is the reaction energy and the barrier (electronic, in eV), and log10 of the rate constant per second at 200, 300 and 400 °C. All are for the bare face, and count from reactants that lie apart, so crowding changes them. A rate is the constant times each reactant's coverage, and a landing's is for one site at its dose's pressure. The bonds and the prefactor are rev-vdW-DF2's, and the prefactor goes with the electronic barrier at 300 °C. The lists of fastest steps rank only scissions, chosen transfers and desorption, and not additions or most other reverse steps, which may be faster.", "cycle": {"simulation": "rev-vdW-DF2's at 300 °C", "outcome": "unlimited growth, off the film's composition, with solid MoI2 favoured", "its last cycle's balance for each Mo atom, to two figures, without traces but with side reactions, which an endless supply of gas can make huge": "MoI4(g) + 0.36 H2(g) → Mo(s) + 0.71 HI(g) + 3.3 I(g)", "route": "One closed route along that cycle's net flows, for one unit of Mo. Others run beside it, so its net reaction needn't be the balance. By rev-vdW-DF2's free energies, about 1e-4 Pa of each by-product would stop it, and the model lets none build up. On balance this route takes up no SiCl4 and H2.", "net": {"reaction": "MoI4(g) → Mo(s) + 4 I(g)", "electronic energy, and free energy at 200, 300 and 400 °C with each gas at 1 bar, in eV": {"rev-vdW-DF2": [5.45, 4.1, 3.81, 3.53], "r²SCAN+rVV10": [5.72, 4.37, 4.09, 3.8], "optB88-vdW": [5.58, 4.23, 3.94, 3.66], "RPBE": [5.27, 3.92, 3.63, 3.35]}, "agreement": "The functionals agree on the sign at 300 °C, where they differ by up to 0.46 eV, or 12% of its mean size.", "by_other_methods": {"about": "Enthalpy at 298 K, partly from measurement. The gases and the solid's free atoms are in each method, in Gaussians, with rev-vdW-DF2's vibrations. The atoms condense by their elements' measured enthalpies of sublimation (CRC Handbook, 2000), and a compound forms from its elements in rev-vdW-DF2. It has no spin–orbit coupling, whose lowering of a heavy atom would put deposition further downhill. No rate or simulation uses it. Against the tabulated enthalpies of 12 reductions of gaseous halides and oxides by H₂, the mean absolute error was 0.46 eV (20% of the mean size) in ωB97M-V, 0.55 (23%) in ωB97M(2) and 0.35 (15%) in CCSD(T). So ωB97M-V missed our pass mark (0.5 eV and 15%). On the 26 reactions by which the slabs' methods were checked, the mean absolute error was 0.72 eV (21% of the mean size) in ωB97M-V, 0.85 (25%) in ωB97M(2) and 0.32 (9.4%) in CCSD(T). On the 3 that burn ligands, the mean absolute error was 1.68 eV (2.7% of the mean size) in ωB97M-V, 1.68 (2.7%) in ωB97M(2) and 0.32 (2.1%) in CCSD(T) (on the 1 that gave a value). No scored case had Rh or Ir.", "enthalpy_at_25_°C_eV": {"CCSD(T)": 4.51, "ωB97M-V": 3.81, "ωB97M(2)": 4.85}}}, "doses": [{"dose": "MoI4", "sum": "MoI4(g) → Mo(s) + 4 I(g)", "steps": [{"step": "MoI4(g) → MoI4*", "rev-vdW-DF2": [-3.43, 0.0, 3.5, 3.5, 3.4], "r²SCAN+rVV10": [-3.49, 0.0, 3.5, 3.5, 3.4], "optB88-vdW": [-3.39, 0.0, 3.5, 3.5, 3.4], "RPBE": [-1.66, 0.0, 3.5, 3.5, 3.4]}, {"step": "MoI4* → MoI3* + I*, with no saddle by assumption", "note": "Many starts of MoI4* fell apart as they relaxed on the learned potential PET-MAD, so the simulation lets it split and rejoin with no saddle, beside any path that has one. DFT didn't test that.", "reaction_energy_eV": {"rev-vdW-DF2": -1.92, "r²SCAN+rVV10": -1.95, "optB88-vdW": -1.79, "RPBE": -2.13}}, {"step": "MoI3* → MoI2* + I*", "rev-vdW-DF2": [-0.24, 0.01, 12.0, 12.1, 12.1], "r²SCAN+rVV10": [-0.33, 0.0, 12.1, 12.1, 12.2], "optB88-vdW": [-0.26, 0.0, 12.1, 12.1, 12.1], "RPBE": [-0.44, 0.0, 12.5, 12.4, 12.4], "bonds_at_the_saddle": "Mo–I 3.39 Å", "log10_prefactor": 12.2}, {"step": "MoI2* → MoI* + I*", "rev-vdW-DF2": [0.14, 0.37, 8.5, 9.1, 9.6], "r²SCAN+rVV10": [0.21, 0.45, 7.6, 8.4, 9.0], "optB88-vdW": [0.09, 0.35, 8.7, 9.3, 9.8], "RPBE": [-0.04, 0.32, 9.0, 9.6, 10.0], "bonds_at_the_saddle": "Mo–I 3.79 Å", "log10_prefactor": 12.4}, {"step": "MoI* → Mo* + I*", "rev-vdW-DF2": [0.73, 0.79, 4.0, 5.4, 6.5], "r²SCAN+rVV10": [0.76, 0.85, 3.3, 4.9, 6.0], "optB88-vdW": [0.73, 0.79, 3.9, 5.4, 6.4], "RPBE": [0.73, 3.7, 5.2, 6.2], "bonds_at_the_saddle": "Mo–I 3.88 Å", "log10_prefactor": 12.4}, {"step": "I* → I(g)", "times": "4", "rev-vdW-DF2": [2.72, 2.72, -14.5, -9.6, -6.1], "r²SCAN+rVV10": [2.79, 2.79, -15.4, -10.2, -6.7], "optB88-vdW": [2.73, 2.73, -14.7, -9.7, -6.2], "RPBE": [2.32, 2.32, -10.3, -6.1, -3.2], "log10_prefactor": 14.3}, {"step": "Mo* → Mo(s)", "reaction_energy_eV": {"rev-vdW-DF2": -0.7, "r²SCAN+rVV10": -0.64, "optB88-vdW": -0.71, "RPBE": -0.48}}]}]}, "competing_reactions": {"fastest_steps_of_each_reactant_and_ligand": {"MoI4*": [{"step": "MoI4* → MoI3* + I*", "note": "Its lowest proposed path had no saddle. Any further barrier is the height of a pose on that path over the lowest one. In DFT further bonds parted beyond its top.", "rev-vdW-DF2": [-1.92, 0.0, 12.3, 12.3, 12.3], "r²SCAN+rVV10": [-1.95, 0.17, 10.4, 10.7, 10.9], "optB88-vdW": [-1.79, 0.0, 12.1, 12.1, 12.1], "RPBE": [-2.13, 0.06, 11.5, 11.6, 11.7], "log10_prefactor": 12.3}, {"step": "MoI4* + Si* → MoI3* + SiI*", "rev-vdW-DF2": [-1.37, 0.9, 2.7, 4.4, 5.6], "r²SCAN+rVV10": [-1.42, 1.22, -0.7, 1.6, 3.2], "optB88-vdW": [-1.22, 0.9, 2.7, 4.4, 5.6], "RPBE": [-1.55, 0.94, 2.3, 4.1, 5.3], "bonds_at_the_saddle": "Mo–I 5.22 Å, I–Si 2.71 Å", "log10_prefactor": 12.3}, {"step": "MoI4* + SiCl3* → MoI3* + SiCl3I*", "note": "Its top isn't a converged saddle, but is held where a learned potential's was.", "rev-vdW-DF2": [-0.33, 0.3, 2.4, 3.9], "r²SCAN+rVV10": [-0.25, 1.19, -0.3, 2.0, 3.5], "optB88-vdW": [-0.2, 1.09, 0.8, 2.9, 4.3], "RPBE": [-0.59, 1.55, -4.0, -1.1, 0.9], "log10_prefactor": 12.5}, {"step": "MoI4* → MoI4(g)", "rev-vdW-DF2": [3.43, 3.43, -17.4, -11.3, -6.9], "r²SCAN+rVV10": [3.49, 3.49, -18.0, -11.7, -7.3], "optB88-vdW": [3.39, 3.39, -17.0, -10.9, -6.6], "RPBE": [1.66, 1.66, 1.4, 4.3, 6.3], "log10_prefactor": 18.9}], "SiCl4*": [{"step": "SiCl4* → SiCl4(g)", "rev-vdW-DF2": [0.41, 0.41, 12.0, 12.5, 12.9], "r²SCAN+rVV10": [0.42, 0.42, 11.8, 12.4, 12.8], "optB88-vdW": [0.52, 0.52, 10.8, 11.6, 12.1], "RPBE": [-0.23, 0.0, 13.0, 13.1, 13.1], "log10_prefactor": 16.1}, {"step": "SiCl4* → SiCl3* + Cl*", "rev-vdW-DF2": [-1.45, 4.0, 5.5, 6.5], "r²SCAN+rVV10": [-1.54, 0.95, 2.5, 4.3, 5.5], "optB88-vdW": [-1.46, 0.87, 3.4, 5.0, 6.1], "RPBE": [-1.36, 1.13, 0.7, 2.7, 4.2], "bonds_at_the_saddle": "Si–Cl 2.16 Å", "log10_prefactor": 12.7}], "H2*": [{"step": "H2* → H2(g)", "rev-vdW-DF2": [0.06, 0.06, 11.5, 11.4, 11.4], "r²SCAN+rVV10": [0.06, 0.06, 11.5, 11.5, 11.4], "optB88-vdW": [0.08, 0.08, 11.3, 11.3, 11.2], "RPBE": [-0.02, 0.0, 12.3, 12.1, 12.0], "log10_prefactor": 12.0}, {"step": "H2* → 2 H*", "rev-vdW-DF2": [-0.98, 0.7, 3.0, 4.2, 4.9], "r²SCAN+rVV10": [-1.19, 0.66, 3.4, 4.5, 5.2], "optB88-vdW": [-1.0, 0.76, 2.4, 3.6, 4.5], "RPBE": [-0.97, 0.78, 2.2, 3.4, 4.3], "bonds_at_the_saddle": "H–H 0.95 Å", "log10_prefactor": 10.3}, {"step": "H2* + I* → HI* + H*", "rev-vdW-DF2": [0.8, 0.88, 1.0, 2.4, 3.4], "r²SCAN+rVV10": [0.79, 0.85, 1.3, 2.7, 3.6], "optB88-vdW": [0.94, 0.4, 1.9, 3.0], "RPBE": [0.86, 0.98, 0.0, 1.6, 2.7], "bonds_at_the_saddle": "H–H 1.10 Å, H–I 1.83 Å", "log10_prefactor": 10.2}]}, "the_precursor_alone": {"about": "One dose and purge of the precursor on the clean face at 400 °C, in rev-vdW-DF2's simulation.", "gases_given_off_less_taken_up_per_nm2": {"I(g)": 46, "MoI4(g)": -23, "SiI4(g)": 10, "I2(g)": 0.096}, "left_on_each_nm2": {"MoI2*": 2.5, "MoI*": 0.46, "MoI3*": 0.23}, "one_of_its_routes": "MoI4(g) → Mo(s) + 4 I(g)", "steps": [{"step": "MoI4(g) → MoI4*", "values": "as above"}, {"step": "MoI4* → MoI3* + I*, with no saddle by assumption", "values": "as above"}, {"step": "MoI3* → MoI2* + I*", "values": "as above"}, {"step": "MoI2* → MoI* + I*", "values": "as above"}, {"step": "MoI* → Mo* + I*", "values": "as above"}, {"step": "I* → I(g)", "times": "4", "values": "as above"}, {"step": "Mo* → Mo(s)", "values": "as above"}]}, "by_thermodynamics": {"about": "Each reactant's most favourable overall reaction by itself or with the film, whatever its rate, among the calculated solids and this network's gases, by rev-vdW-DF2's free energy at 300 °C.", "MoI4": {"reaction": "8/7 MoSi2(s) + MoI4(g) → 3/7 Mo5Si3(s) + SiI4(g)", "electronic energy, and free energy at 200, 300 and 400 °C with each gas at 1 bar, in eV": {"rev-vdW-DF2": [-1.22, -1.12, -1.11, -1.08], "r²SCAN+rVV10": [-0.94, -0.85, -0.83, -0.81], "optB88-vdW": [-1.18, -1.09, -1.07, -1.05], "RPBE": [-0.91, -0.8, -0.78]}}, "SiCl4": "none", "H2": "none"}, "decomposition_in_the_gas": {"method": "Single points in Gaussian bases in our DFT code, on PBE0-D3(BJ) structures, for the single steps that a search with the learned potential OrbMol-v2 found likeliest. Saddles have transition-state theory's rates, and bonds that break without one a ceiling, from rejoining at every collision. The rates are for 10 Pa of the vapour in 100 Pa of N2, and are forward ones alone, so less is lost where the products rejoin. Surfaces, chains and routes of several steps aren't counted, and can be far faster. Against 5 measured rates of silanes' and aluminium alkyls' eliminations at high pressure, the rates were off by a mean factor of 18.1 in ωB97M-V, 19.8 in PBE0-D3(BJ) and 86.0 in r²SCAN-D4. As free-energy barriers, in ωB97M-V, 8 differences between them of over 0.2 eV (0.68 on average) were 29% off, and 100% had the right sign. So ωB97M-V missed our pass mark (tenfold, with differences under 50% off and 85% right in sign). No transition metal's rate was checked, nor the slowing at low pressure. These rates aren't in the simulation.", "MoI4": {"fastest_at_400_°C": "MoI4 → MoI3 + I", "doubts": ["Some of these results are doubtful; see the notes after them."], "log10 of a ceiling on the calculated channels' forward rate per second at 200, 300 and 400 °C": {"ωB97M-V": [-5.8, -2.7, -0.6], "PBE0-D3(BJ)": [-8.7, -5.0, -2.5], "r²SCAN-D4": [-10.2, -6.2, -3.5], "ωB97M(2)": [-9.8, -5.8, -3.2], "CCSD(T)": [-8.4, -4.8, -2.3]}, "notes_on_the_results": {"doubts": ["ωB97M-V's energy of MoI4 → MoI3 + I is 27 kJ/mol below CCSD(T)'s 251 (both electronic), so the main value is unsure."]}}, "SiCl4": {"fastest_at_400_°C": "SiCl4 → SiCl3 + Cl", "log10 of a ceiling on the calculated channels' forward rate per second at 200, 300 and 400 °C": {"ωB97M-V": [-33.7, -25.2, -19.3], "PBE0-D3(BJ)": [-31.8, -23.6, -18.0], "r²SCAN-D4": [-31.6, -23.5, -17.9], "ωB97M(2)": [-33.3, -24.9, -19.1], "CCSD(T)": [-32.7, -24.4, -18.6]}}, "H2": {"fastest_at_400_°C": "H2 → 2 H", "log10 of a ceiling on the calculated channels' forward rate per second at 200, 300 and 400 °C": {"ωB97M-V": [-39.8, -31.6, -25.8], "PBE0-D3(BJ)": [-38.0, -30.1, -24.5], "r²SCAN-D4": [-39.4, -31.3, -25.6], "ωB97M(2)": [-39.8, -31.6, -25.8], "CCSD(T)": [-40.2, -31.9, -26.1]}}}}, "simulated_growth": {"about": "Simulated every 25 °C. Growth is the metal's atoms a nm² in the last cycle, and counts from 0.15. It's unlimited, as in chemical vapour deposition, if it's over 30 or if a dose of the precursor by itself still deposits over a quarter as much after 200 to 1,900 s of it, on the shared steps, which lack any traps or routes that this cycle's add. That deposit may then still be changing, by tenfold or more. What one reactant deposits otherwise is named at about that share, and etching is a net loss of the metal. Such rates assume an endless supply of gas. Self-limited growth needn't be saturated, since the cycle may clear the residues that stop a reactant by itself. A window is where growth is self-limited, the metal's share of the deposit is within 9 at.% of the film's, the precursor doesn't go on depositing with its residues, and no foreign solid is named. One is named only if it's favoured at the end of every dose (in unlimited growth, of the precursor's), among the elements and the incomplete set of compounds, nearly all binary, that were calculated. The face also has to hold over one atom a nm² of each of its foreign elements, even if only in whole ligands, so a solid may be favoured within a window too. Of several, the one that gains most for each of its atoms is named, though another may be more stable. All four functionals put every checked deposition from a halide, a carbonyl or RuO4 too far uphill, by about half of its enthalpy's mean size, so a lack of growth, or etching, may be false even where they agree.", "doubt": "Any metal from the precursor by itself grows at this compound face's rates, though it would soon cover the face, so such growth may be false. MoI3 leaves as fast as its vapour pressure in the model allows at 425 °C in r²SCAN+rVV10. That rate is an upper bound, and the pressure can be several powers of ten off, so any etching, onset or end of growth there is unsure. In rev-vdW-DF2 MoI4's dose is over 10,000 times its vapour pressure at 50 to 75 °C, so it would probably just condense there. The model doesn't let it, so any growth there may be false.", "rev-vdW-DF2": {"outcomes": {"50 °C": "no growth of MoSi2, with solid MoI2 favoured", "75 °C": "no growth of MoSi2", "100 to 225 °C": "no growth of MoSi2, with solid MoI2 favoured", "250 to 275 °C": "no growth of MoSi2", "300 to 525 °C": "unlimited growth, off the film's composition, with solid MoI2 favoured", "550 to 650 °C": "unlimited growth, off the film's composition"}, "°C": [100, 150, 200, 250, 300, 350, 400], "Mo in a cycle": [0.011, 0, 0, 0.046, 0.28, 2.0, 12], "Si in a cycle": [-0.011, 0, 0, -0.022, 0, 0, 0.023], "Mo from the precursor alone": [0.0055, 0, 0, 0.016, 0.22, 1.9, 12], "earlier_cycles_that_did_grow_where_the_last_doesn't,_if_ten_or_more": {"275 °C": 32}, "at_275_°C_where_the_cycles_give_no_growth": {"left_on_each_nm2": {"MoI2*": 1.8, "MoCl*": 1.8, "Cl*": 1.5, "H*": 1.4}, "most_limiting_step": "I* → I(g), in the dose and purge of MoI4. Its barrier on the bare face is 2.72 eV. Made ten times faster both ways, it raises the growth a few cycles later from 0.092 to 0.67, the most of 6 tried that pile up no residue. Over the last 20 of 200 more cycles the mean growth is 0.67 with that haste, and 0.094 without."}}, "r²SCAN+rVV10": {"outcomes": {"50 to 100 °C": "no growth of MoSi2", "125 to 200 °C": "no growth of MoSi2, with solid MoI2 favoured", "225 to 300 °C": "no growth of MoSi2", "325 to 500 °C": "unlimited growth, off the film's composition, with solid MoI2 favoured", "525 to 650 °C": "unlimited growth, off the film's composition"}, "°C": [100, 150, 200, 250, 300, 350, 400], "Mo in a cycle": [0.014, 0, 0, 0, 0.053, 0.52, 3.5], "Si in a cycle": [-0.013, 0, 0, 0, 0, 0, 0], "Mo from the precursor alone": [0.0076, 0, 0, 0, 0.053, 0.51, 3.5], "still_changing_in_the_last_cycle": "75 °C", "at_300_°C_where_the_cycles_give_no_growth": {"left_on_each_nm2": {"MoI2*": 3.0, "H*": 1.9, "MoCl*": 1.7, "Cl*": 0.54}, "most_limiting_step": "I* → I(g), in the dose and purge of MoI4. Its barrier on the bare face is 2.79 eV. Made ten times faster both ways, it raises the growth a few cycles later from 0.054 to 0.53, the most of 4 tried that pile up no residue. Over the last 20 of 200 more cycles the mean growth is 0.53 with that haste, and 0.057 without."}}, "optB88-vdW": {"outcomes": {"50 °C": "no growth of MoSi2", "75 to 250 °C": "no growth of MoSi2, with solid MoI2 favoured", "275 to 300 °C": "no growth of MoSi2", "325 to 550 °C": "unlimited growth, off the film's composition, with solid MoI2 favoured", "575 to 650 °C": "unlimited growth, off the film's composition"}, "°C": [100, 150, 200, 250, 300, 350, 400], "Mo in a cycle": [0.0052, 0, 0.019, 0.0054, 0.14, 1.1, 6.8], "Si in a cycle": [-0.005, 0, -0.019, 0, 0, 0, 0.0085], "Mo from the precursor alone": [0.0094, 0, 0.0091, 0.0077, 0.11, 1.0, 6.5], "still_changing_in_the_last_cycle": "100 °C", "earlier_cycles_that_did_grow_where_the_last_doesn't,_if_ten_or_more": {"250 °C": 14}, "at_300_°C_where_the_cycles_give_no_growth": {"left_on_each_nm2": {"MoCl*": 2.7, "MoI2*": 2.1, "Cl*": 1.6, "H*": 1.4}, "most_limiting_step": "I* → I(g), in the dose and purge of MoI4. Its barrier on the bare face is 2.73 eV. Made ten times faster both ways, it raises the growth a few cycles later from 0.14 to 1.1, the most of 5 tried that pile up no residue. Over the last 20 of 200 more cycles the mean growth is 1.1 with that haste, and 0.14 without."}}, "RPBE": {"outcomes": {"50 to 250 °C": "no growth of MoSi2", "275 to 650 °C": "unlimited growth, off the film's composition"}, "°C": [100, 150, 200, 250, 300, 350, 400], "Mo in a cycle": [0, 0.0074, 0, 0.068, 0.33, 0.9, 2.5], "Si in a cycle": [0, -0.009, 0, 0, 0, 0, 0], "Mo from the precursor alone": [0, 0.013, 0, 0.055, 0.33, 0.9, 2.5], "still_changing_in_the_last_cycle": "150 °C", "earlier_cycles_that_did_grow_where_the_last_doesn't,_if_ten_or_more": {"100 °C": 21}, "at_250_°C_where_the_cycles_give_no_growth": {"left_on_each_nm2": {"MoI*": 4.9, "H*": 1.2, "MoI2*": 0.24}, "most_limiting_step": "I* → I(g), in the dose and purge of MoI4. Its barrier on the bare face is 2.32 eV. Made ten times faster both ways, it raises the growth a few cycles later from 0.068 to 0.26, the most of 4 tried that pile up no residue. Over the last 20 of 200 more cycles the mean growth is 0.26 with that haste, and 0.068 without."}}, "rev-vdW-DF2, if every adsorbate crowds every other": {"50 to 125 °C": "no growth of MoSi2, with solid MoI2 favoured", "150 to 275 °C": "no growth of MoSi2", "300 to 525 °C": "unlimited growth, off the film's composition, with solid MoI2 favoured", "550 to 650 °C": "unlimited growth, off the film's composition"}, "rev-vdW-DF2, if a metal atom can join or leave the film with one halogen, as at a kink": {"50 to 225 °C": "no growth of MoSi2, with solid MoI2 favoured", "250 to 275 °C": "no growth of MoSi2", "300 to 525 °C": "unlimited growth, off the film's composition, with solid MoI2 favoured", "550 to 650 °C": "unlimited growth, off the film's composition"}}, "one_simulated_cycle": {"about": "Cycle 100 of rev-vdW-DF2's simulation at 300 °C, on each nm². Only the largest amounts are given.", "doses": [{"dose": "MoI4", "gases_given_off_less_taken_up": {"I(g)": 0.86, "MoI4(g)": -0.28, "HI(g)": 0.1, "H2(g)": 0.085}, "left_after_its_purge": {"MoCl*": 1.9, "MoI2*": 1.7, "Cl*": 1.5, "MoI3*": 1.1, "H*": 0.84, "MoI*": 0.09}, "change_in_solids": {"Mo(s)": 0.41}}, {"dose": "SiCl4", "gases_given_off_less_taken_up": {"H2(g)": 0.067, "I(g)": 0.042, "HI(g)": 0.024}, "left_after_its_purge": {"MoCl*": 1.9, "MoI2*": 1.9, "Cl*": 1.5, "MoI3*": 0.9, "H*": 0.68, "MoI*": 0.11}, "change_in_solids": {"Mo(s)": -0.072}}, {"dose": "H2", "gases_given_off_less_taken_up": {"H2(g)": -0.25, "HI(g)": 0.07, "I(g)": 0.018}, "left_after_its_purge": {"MoI2*": 2.2, "MoCl*": 1.9, "Cl*": 1.5, "H*": 1.1, "MoI3*": 0.7, "MoI*": 0.14}, "change_in_solids": {"Mo(s)": -0.064}}]}, "simulated_window_up_to_400_°C": {"rev-vdW-DF2": "none", "r²SCAN+rVV10": "none", "optB88-vdW": "none", "RPBE": "none", "agreement": "No functional has one.", "rev-vdW-DF2, if every adsorbate crowds every other": "none", "rev-vdW-DF2, if a metal atom can join or leave the film with one halogen, as at a kink": "none"}}